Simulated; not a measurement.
{"subject": "Diffusion of one Co adatom on one layer of pseudomorphic Ru on Ir(111)", "series": ["Adatoms on one layer of pseudomorphic Ru on Ir(111), in which the adatom changes", "Co adatoms on Ir(111), with a pseudomorphic cap beneath them, in which the cap changes"], "substrate": "The cell has Ir₄₈Ru₁₆ and one adatom, in 10.84 × 10.84 Å at 60°, and is 22.1 Å high. It was cut from the fcc crystal (a = 3.834 Å in r²SCAN+rVV10), with close-packed rows along x, and its lowest 32 atoms are held. The added element's arrangement is a chosen model, begun on the sites that continue the metal's own stacking, and wasn't compared with others, such as mixed, clustered or misfitted ones. The clean slab was relaxed in each semilocal method, also from one random shake, which found nothing lower by over 0.02 eV. No other reconstruction was tried, whatever the real face does.", "method": {"r²SCAN+rVV10": "Plane-wave PAW in the DFT code, with a cutoff of 570 eV (the middle of a smooth one), 3 × 3 k-points centred on Γ, Gaussian smearing of 0.15 eV extrapolated to zero, and a dipole correction. Spin is collinear, with a free moment. Each site and saddle is converged to 0.03 eV/Å on DFT's own forces, and each saddle's DFT curvature along its path is negative or nearly zero, unless a doubt says otherwise. Forces had an SCF tolerance of 1e-6 eV an atom, which is looser than the default. Each energy had the default, and the program's search for lower electronic states.", "PBEsol": "Converged in the same way at its own lattice constant (-0.1%), with a cutoff of 420 eV. Its points began at r²SCAN+rVV10's, and it had no search of its own for other sites or paths.", "RPBE": "Converged in the same way at its own lattice constant (+1.4%), with a cutoff of 420 eV. Its points began at r²SCAN+rVV10's, and it had no search of its own for other sites or paths.", "search": "The learned potential PET-OMat-S v1.0.0, corrected to this case's 12 r²SCAN+rVV10 points, proposed the structures. From 6 unlike places it found 2 sites and traced 2 paths between sites, and 4 exchanges with one surface atom, of which DFT followed the lowest if it came within about 0.6 eV of the hops. Every energy here is DFT's, but which sites a saddle joins, and the stability of each point in other directions, rest on that corrected potential. An exchange that DFT didn't follow can still end far below the adatom's lowest site.", "left_out": "The energies have no zero-point or thermal part, and no spin–orbit coupling. The cell is neutral, and the surface has no defects but those named."}, "known_errors": ["No measurement on a strained, capped, alloyed or partly covered metal was compared. Against 87 measured barriers on flat faces, mostly of metals, r²SCAN+rVV10's median error is 26% (0.08 eV), more often too high than too low, which misses our mark of 20%. Between cases that share an adatom or a substrate and differ by over 0.1 eV, it has the right order in 169 of 186 pairs, with a mean error of 47% of the mean difference. The measurements have errors too, and those of different laboratories sometimes differ severalfold. On the 67 that all three have, the median errors are 25% in r²SCAN+rVV10, 26% in PBEsol and 19% in RPBE.", "Against 26 measured adsorption energies of metal atoms, nearly all on metals, r²SCAN+rVV10's median error is 26% (0.53 eV; always guessing the measured median gives 15%), and it binds too strongly in 21. That misses our mark of 10%.", "A harder search from other starts, begun on another potential, was made for 24 random cases of this sort. It changed none of 31 barriers by over 0.03 eV, and 2 more had a value in only one of the searches. Rearranged structures are only met by chance, and it met one over 0.1 eV below the usual search's lowest in 1 of those cases. In one its lowest site was 1.6 eV (20%) higher.", "In 15 random cases on flat metals, two more layers with a finer k-mesh and more vacuum changed barriers by a mean of 0.01 eV (2% of their mean size) and at most 0.03 eV, and adsorption energies by a mean of 0.04 eV (1% or less of their mean size) and at most 0.14 eV. In 1 case the larger cell gave no barrier. In one more the two cells' lowest sites were unlike structures, 2.8 eV apart.", "In 11 random cases on flat metals, a wider cell changed barriers by a mean of 0.01 eV (3% of their mean size) and at most 0.07 eV, and adsorption energies by a mean of 0.04 eV (1% of their mean size) and at most 0.11 eV. In one more the two cells' lowest sites were unlike structures, 1.1 eV apart."], "meanings": "An adsorption energy is from the clean slab and the free atom, and is negative where the atom binds. A barrier for hopping is the highest saddle on the lowest route that was found from the adatom's lowest site to a copy of it, less that site's energy. A structure counts as rearranged, and not as a site, if an atom of the slab has left its place, or if the adatom lies over 2 Å below where it would touch the slab from above (by covalent radii).", "doubts": ["Some of these results are doubtful; see the notes after them."], "energies_eV": {"barrier for hopping, in the easiest direction": {"r²SCAN+rVV10": 0.257, "PBEsol": 0.34, "RPBE": 0.265}, "adsorption energy": {"r²SCAN+rVV10": -4.336, "PBEsol": -5.09, "RPBE": -3.82}}, "agreement_between_methods": ["The barrier for hopping spans 0.083 eV among these 3 methods, or 29% of their mean size.", "The adsorption energy spans 1.270 eV among these 3 methods, or 29% of their mean size.", "They agree on the sign of each energy that more than one of them gives."], "rates_per_second": {"about": "At 25, 100, 250 and 400 °C, for crossing one copy of that saddle from the site that its barrier counts from, by transition-state theory with no tunnelling or recrossing. Every method takes r²SCAN+rVV10's prefactors, which treat the adatom alone, on a held slab, as a quantum harmonic oscillator. The prefactors haven't been checked against measurements, and an error of 0.1 eV in a barrier changes a rate 49-fold at 25 °C and 5.6-fold at 400 °C.", "hopping, in the easiest direction": {"prefactor": "3.3e12, 3.3e12, 3.3e12, 3.3e12 (from vibrations of 3.5, 3.5 and 5.9 THz at the site, and 4.2 and 5.3 THz across the saddle)", "r²SCAN+rVV10": "1.5e8, 1.1e9, 1.1e10, 3.9e10", "PBEsol": "5.9e6, 8.4e7, 1.7e9, 9.3e9", "RPBE": "1.1e8, 8.6e8, 9.1e9, 3.4e10", "fastest_over_slowest": "25, 13, 6.3, 4.2"}}, "routes_in_r²SCAN+rVV10": {"barrier for hopping, in the easiest direction": "Routes of this height span the whole plane. On the corrected potential one of them has 2 moves, of 1.6 and 1.6 Å, and advances by (-1.4, 2.4) Å."}, "sites_and_saddles_in_r²SCAN+rVV10": {"lowest site": {"place": "an hcp hollow (above an atom of the second layer)", "nearest_neighbours_A": "3 Ru at 2.40", "height_over_the_clean_slab's_outermost_atom_A": 1.73, "most_displaced_atom_of_the_slab": "Ru, by 0.13 Å", "adatom's_Bader_charge_e": 0.22, "adatom's_Hirshfeld_moment_muB": 2.26, "cell's_moment_muB": 2.99, "change_in_the_work_function_eV": -0.43, "atoms_around_the_adatom_A": "Co 0.00 0.00 0.00; Ru 1.46 0.85 -1.70; Ru 0.00 -1.69 -1.70; Ru -1.46 0.85 -1.70; Ru 2.71 -1.57 -1.72; Ru 0.00 3.13 -1.72; Ru -2.71 -1.57 -1.72; Ir 0.00 0.00 -3.82"}, "saddle of the hop": {"energy_over_the_lowest_site_eV": 0.257, "place": "0.2 Å from a bridge", "nearest_neighbours_A": "2 Ru at 2.33, 1 Ru at 2.75", "height_over_the_clean_slab's_outermost_atom_A": 1.8, "most_displaced_atom_of_the_slab": "Ru, by 0.14 Å", "adatom's_Bader_charge_e": 0.23, "adatom's_Hirshfeld_moment_muB": 2.3, "cell's_moment_muB": 3.21, "change_in_the_work_function_eV": -0.48, "adatom's_rough_share_of_the_motion_along_the_path": 0.95, "atoms_around_the_adatom_A": "Co 0.00 0.00 0.00; Ru -0.55 1.40 -1.77; Ru 0.93 -1.17 -1.78; Ru -1.83 -1.06 -1.76; Ru 2.23 1.29 -1.77; Ru -0.48 -3.41 -1.79; Ru -3.20 1.30 -1.79; Ir 0.88 0.51 -3.90; Ru 0.88 3.65 -1.80; Ru 3.60 -1.06 -1.80"}, "other site 1": {"energy_over_the_lowest_site_eV": 0.207, "place": "an fcc hollow (above no atom of the second layer)", "nearest_neighbours_A": "3 Ru at 2.43", "height_over_the_clean_slab's_outermost_atom_A": 1.83, "most_displaced_atom_of_the_slab": "Ru, by 0.08 Å", "adatom's_Bader_charge_e": 0.24, "adatom's_Hirshfeld_moment_muB": 2.27, "cell's_moment_muB": 2.75, "change_in_the_work_function_eV": -0.5, "atoms_around_the_adatom_A": "Co 0.00 0.00 0.00; Ru 1.42 -0.82 -1.79; Ru 0.00 1.64 -1.79; Ru -1.42 -0.82 -1.79; Ru 2.71 1.57 -1.81; Ru 0.00 -3.13 -1.81; Ru -2.72 1.57 -1.81"}}, "clean_surface": {"work_function_eV": {"r²SCAN+rVV10": 5.29, "PBEsol": 5.3, "RPBE": 4.98}, "top_layer's_d_band_centre_from_the_Fermi_level_eV": {"r²SCAN+rVV10": {"Ru": -1.53}}}, "free_atom": {"moment_muB": {"r²SCAN+rVV10": 3.0, "PBEsol": 3.0, "RPBE": 3.0}}, "notes_on_the_results": {"doubts": ["For the saddle of the hop, the program warned in r²SCAN+rVV10 that it couldn't confirm the electronic state as the lowest."]}, "run_times": ["r²SCAN+rVV10 relaxation of a bulk metal in the DFT code (1 atoms): 12 s on 8 vCPUs (AMD EPYC).", "r²SCAN+rVV10 relaxation of a clean slab (64 atoms): 967 s on 16 vCPUs (AMD EPYC).", "search for sites and paths on the learned potential PET-OMat-S v1.0.0 (65 atoms): 170 s on 8 vCPUs (AMD EPYC).", "r²SCAN+rVV10 single points that steer the search in the DFT code, 2 runs (65 atoms): 26 to 45 s each on one H100.", "search for sites and paths on the learned potential PET-OMat-S v1.0.0, corrected to the DFT points so far, 3 runs (65 atoms): 65 to 300 s each on 8 vCPUs (AMD EPYC, Intel Xeon).", "r²SCAN+rVV10 points that settle a minimum, and its search for lower states, in the DFT code, 2 runs (65 atoms): 71 s each on one H100.", "r²SCAN+rVV10 points that settle a saddle, and its search for lower states, in the DFT code (65 atoms): 136 s on one H100.", "r²SCAN+rVV10 single point of a clean slab, with the search for lower states, in the DFT code (64 atoms): 1,285 s on 16 vCPUs (AMD EPYC).", "r²SCAN+rVV10 states of a free atom in the DFT code (1 atoms): 275 s on 8 vCPUs (AMD EPYC).", "r²SCAN+rVV10 single points for the adatom's vibrations in the DFT code, 2 runs (65 atoms): 48 to 58 s each on one H100.", "PBEsol relaxation of a bulk metal in the DFT code (1 atoms): 8 s on 8 vCPUs (AMD EPYC).", "PBEsol relaxation of a clean slab, 2 runs (64 atoms): 16 to 181 s each on 16 vCPUs (AMD EPYC).", "PBEsol single point of a clean slab, with the search for lower states, in the DFT code (64 atoms): 366 s on 16 vCPUs (AMD EPYC).", "PBEsol states of a free atom in the DFT code (1 atoms): 26 s on 8 vCPUs (AMD EPYC).", "PBEsol points that settle a minimum, and its search for lower states, in the DFT code, 2 runs (65 atoms): 29 to 32 s each on one H100.", "PBEsol points that settle a saddle, and its search for lower states, in the DFT code (65 atoms): 32 s on one H100.", "RPBE relaxation of a bulk metal in the DFT code (1 atoms): 9 s on 8 vCPUs (AMD EPYC).", "RPBE relaxation of a clean slab, 2 runs (64 atoms): 21 to 223 s each on 16 vCPUs (AMD EPYC).", "RPBE single point of a clean slab, with the search for lower states, in the DFT code (64 atoms): 297 s on 16 vCPUs (AMD EPYC).", "RPBE states of a free atom in the DFT code (1 atoms): 30 s on 8 vCPUs (AMD EPYC).", "RPBE points that settle a minimum, and its search for lower states, in the DFT code, 2 runs (65 atoms): 31 to 33 s each on one H100.", "RPBE points that settle a saddle, and its search for lower states, in the DFT code (65 atoms): 34 s on one H100."]}